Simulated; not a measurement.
{"formula": "WMoO4", "space_group": "Cmmm", "property": "quasiparticle band gap", "method": {"name": "G₀W₀ from HSE06, without phonons or spin–orbit coupling", "program": "VASP 6.6.1", "known_error": "We have no test on such magnets, and in our tests on 15 magnetic insulators of 3d metals, G₀W₀ from HSE06 was within 0.45 eV of the measured gap, mostly an optical one, in five of divalent manganese, and 0.8 to 1.8 eV too wide in the others, but in one more, which r²SCAN leaves nearly without a gap, it was 1.1 eV too narrow."}, "notes": ["The remaining notes are on the crystal's structure and ground state.", "The gap in r²SCAN+U may be too narrow, but a U on Mo or W can also open a gap in a crystal that is really a metal.", "The magnetic orders were compared without spin–orbit coupling, which is strong on W, and can change which is lowest.", "r²SCAN+U can choose the wrong magnetic order, or give one to a crystal that really has none."], "caution": "The crystal's structure or ground state is in some doubt; see the notes after the results.", "structure": {"cell": {"a": 6.56, "b": 6.687, "c": 3.222}, "sites": [["W", "2a", 0, 0, 0], ["Mo", "2c", 0.5, 0, 0.5], ["O", "4g", 0.2915, 0, 0], ["O", "4j", 0, 0.1844, 0.5]], "relaxed_in": "r²SCAN+U (U = 3 eV on W and 2.7 eV on Mo)", "starting_structure": "a calculated one from the Alexandria database"}, "values": {"band_gap_eV": null}, "ground_state": {"method": "r²SCAN+U", "program": "our DFT code", "energy_above_hull_meV_per_atom": 0, "band_gap_eV": 0.43, "band_gap_with_spin_orbit_eV": 0.42, "magnetic_order": "ferromagnetic"}, "notes_on_the_results": {"notes": ["G₀W₀ gives no result, since VASP's run in HSE06 ended with no gap, and so would screen the crystal as a metal. The ground state has a gap, so that run probably settled in another state.", "The remaining notes are on the crystal's structure and ground state.", "The gap depends on the magnetic order: on the k-points of the final runs in r²SCAN+U, an order with opposed spins at +17.7 meV per W or Mo atom has a gap about 1.1 eV wider than the given order's.", "A U works against bonds between atoms of Mo or W, and favours moments in their place: in our tests with r²SCAN, it removed the pairs of MoO₂'s measured structure, and took the real La₂Mo₂O₇ from 9 to 67 meV per atom above the hull. Here such atoms have moments and lie near enough to bond, so those moments, the structure and any gap may be false, and the crystal may seem more stable than it is."]}, "run_times": {"this_property": ["VASP, ground state for G₀W₀, unfinished (6 atoms, 8 k-points): 2.8 min on 16 vCPUs (AMD EPYC)."]}}